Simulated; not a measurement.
{"formula": "Mg3Rh4Sn", "space_group": "R-3m", "property": "Mössbauer parameters", "of": {"nucleus": "119Sn"}, "method": {"name": "r²SCAN", "program": "dft", "known_error": "In our tests its isomer shifts missed 27 measured ones by 0.12 mm/s on average, and its splittings were typically a quarter off, and too large for tin(II)."}, "notes": ["The parameters are for atoms at rest. Velocities are for the γ ray of 23.87 keV. The splitting has the sign of eQVzz, for the excited level's tabulated quadrupole moment Q of −132 mb (Stone, IAEA, INDC(NDS)-0833, 2021).", "The isomer shift is against CaSnO₃ or SnO₂, from the density at the nucleus by a straight line that is fitted to the measured shifts of 27 sites. How well it ranks similar crystals hasn't been tested.", "Spin–orbit coupling is left out, which can move the gradients at and beside Sn. In our tests it moved some heavy elements' by next to nothing, and Bi's in Bi₂Se₃ by over half."], "structure": {"cell": {"a": 4.41, "c": 21.577}, "sites": [["Mg", "3a", 0, 0, 0], ["Mg", "6c", 0, 0, 0.2531], ["Rh", "6c", 0, 0, 0.1263], ["Rh", "6c", 0, 0, 0.3763], ["Sn", "3b", 0, 0, 0.5]], "relaxed_in": "r²SCAN", "starting_structure": "a calculated one from the Alexandria database"}, "values": {"sites": {"Sn": {"isomer_shift_mm_per_s": 1.28, "quadrupole_splitting_mm_per_s": 0.1, "Vzz_1e21_V_per_m2": -1.17, "asymmetry": 0, "Vzz_axis": "along c (towards a neighbouring Rh)"}}}, "ground_state": {"method": "r²SCAN", "program": "dft", "energy_above_hull_meV_per_atom": 0, "magnetic_order": "none"}, "notes_on_the_results": {"notes": ["By Löwdin's projections, Sn's valence shell holds 1.36 s and 2.98 p electrons, of which the p orbital along the axis of Vzz holds 1.00 electrons, and the two across it 0.99 each on average. These counts move charge from anions to cations, so they compare only between sites with like neighbours, and to about 0.03 electron. In our tests an imbalance of under 0.2 electron followed the gradient poorly. In a few test crystals an s electron was worth about +3.6 mm/s of shift, and a p electron −0.4."]}, "run_times": {"this_property": ["r²SCAN single point with electric field gradients, 2 runs (8 atoms): 10 s (1,728 k-points) and 16 s (4,000 k-points) on 16 vCPUs (AMD EPYC).", "r²SCAN single point (8 atoms, 864 k-points): 24 s on 4 vCPUs (AMD EPYC).", "Together these used 8.5 vCPU-minutes."]}}